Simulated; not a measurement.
{"formula": "Tm2Co7B3", "space_group": "P6/mmm", "property": "plasma frequency and Fermi velocity", "method": {"name": "r²SCAN", "program": "Our DFT code and BoltzTraP2 26.3.1", "known_error": "In our tests on 28 metals, its plasma frequencies missed the measured ones by 13% in the median and were mostly too high, most of all in the magnets Fe and FeSn, at 1.7 and 2.6 times the measured."}, "notes": ["BoltzTraP2 interpolated the bands from 915 irreducible k-points. The sums over the Fermi surface are at 300 K, without spin–orbit coupling. The plasma frequency is Drude's, unscreened. All electrons are taken to have one mean free path λ, which isn't calculated. Correlations that make electrons heavier are left out.", "These are the figures of the magnetic order that is given, and can change much with that order.", "The remaining notes are on the crystal's structure and ground state.", "Tm is calculated as trivalent, with its 4f electrons held in the core, so their moment and levels are left out. Its PAW file is pslibrary's, regenerated with an added f projector that was set by agreement with VASP.", "r²SCAN puts the magnetic metals Cr, Fe and Co too low in energy beside many of their compounds, so one that has been made can seem unstable, most of all where that element is among its competing phases.", "r²SCAN can give a metal moments that are too large, or that the real one lacks, and can choose the wrong order."], "caution": "The crystal's structure or ground state is in some doubt; see the notes after the results.", "values": {"plasma_frequency_eV": 2.22, "rms_fermi_velocity_1e5_m_per_s": 2.39, "resistivity_times_mean_free_path_1e-16_ohm_m2": 27.7, "lowest_plasma_frequency_eV": 1.87, "highest_plasma_frequency_eV": 2.8, "resistivity_times_mean_free_path_along_best_axis_1e-16_ohm_m2": 22.7, "resistivity_times_mean_free_path_along_worst_axis_1e-16_ohm_m2": 31.1, "spin_polarisation_of_current_percent": 25}, "structure": {"cell": {"a": 4.984, "c": 12.584}, "sites": [["Tm", "1a", 0, 0, 0], ["Tm", "1b", 0, 0, 0.5], ["Tm", "2e", 0, 0, 0.2641], ["Co", "2c", "1/3", "2/3", 0], ["Co", "6i", 0.5, 0, 0.1532], ["Co", "6i", 0.5, 0, 0.385], ["B", "2d", "1/3", "2/3", 0.5], ["B", "4h", "1/3", "2/3", 0.2705]], "relaxed_in": "r²SCAN", "starting_structure": "a calculated one from the Materials Project"}, "ground_state": {"method": "r²SCAN", "program": "our DFT code", "energy_above_hull_meV_per_atom": 21, "magnetic_order_without_4f_moments": "ferromagnetic", "kind_of_order_is_decided_in_this_method": false}, "notes_on_the_results": {"notes": ["The plasma frequency is 1.87 eV in the ab plane and 2.80 along c, with a root mean square of 2.22.", "The resistivity times λ is 31.1 × 10⁻¹⁶ Ω m² in the ab plane and 22.7 along c, with a harmonic mean of 27.7.", "The mean plasma frequency is 1.76 eV for the majority spin and 1.36 eV for the minority spin, which add in squares. In these sums the two spins have 0.11 and 0.26 states per eV and atom, with root-mean-square velocities of 3.48 and 1.74 × 10⁵ m/s. With one relaxation time, the current's spin polarisation is 25%, in favour of the majority spin.", "The remaining notes are on the crystal's structure and ground state.", "The magnetic order is undecided, since the lowest states are too close to rank with confidence.", "In its magnetic order, a distortion shifts atoms by up to 0.03 Å, which is averaged out in the structure that is given.", "The search for the ground state has two passes, and its times and messages cover both. That descent is used where it ends clearly lower. The competing phases had no such descent, so a magnetic one may have a lower state too, which would raise the crystal against it.", "The filling of the orbitals can lower the symmetry, and so split sites and k-points that would be equivalent. The space group, polarity and names of k-points here are those of the structure with any slight distortion averaged out. To within 0.01 Å, the relaxed atoms themselves have the space group Cmmm."]}, "run_times": {"this_property": ["Our DFT code, r²SCAN single point with band energies, 14 runs (24 atoms, 400 k-points, spin-polarised): from 76 s (bands at 160 k-points) to 3.2 min (bands at 229 k-points) on 16 vCPUs (Intel Xeon), summing to 30 min.", "BoltzTraP2, band interpolation and Boltzmann transport, 4 runs (24 atoms): from 9 s (26 bands, 387 irreducible k-points) to 14 s (27 bands, 915 irreducible k-points) on 4 vCPUs, summing to 45 s.", "Together these used 7.9 vCPU-hours."]}}